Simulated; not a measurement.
{"formula": "Co3O4", "space_group": "Fd-3m", "property": "the optical frequencies, with the atoms that move in each", "method": {"name": "lattice dynamics at Γ, starting from the crystal as relaxed in PBE+D3", "program": "our DFT code", "run_in": "PBE+D3", "as_run": ["Our DFT code calculated the vibrations at Γ by perturbation theory in PBE+D3, for the relaxed crystal, in its magnetic order."], "in_general": "The harmonic frequencies at the zone centre of the primitive cell are calculated in the ground state's own method and magnetic order, for a metal or an insulator. They leave out the longitudinal shift, anharmonicity and the rest of the zone, so they can't show that a crystal is stable. Against 15 or more crystals' measurements, r²SCAN's and HSE06's highest frequency was typically 2 or 3% off, more if soft. Our DFT code gives the force constants, or VASP the forces on displaced atoms, from which our own scripts take them. The scripts impose the crystal's symmetry and the acoustic sum rule, and find the modes."}, "notes": ["Our DFT code calculated the vibrations at Γ by perturbation theory in PBE+D3, for the relaxed crystal, in its magnetic order."], "caution": "Some of these results are doubtful; see the notes after them.", "values": {"lowest_optical_vibration_at_Γ_in_cm⁻¹": 184, "highest_vibration_at_Γ_without_the_longitudinal_shift_in_cm⁻¹": 633}, "structure": {"origin_choice": 2, "cell": {"a": 8.057}, "sites": [["Co", "8a", 0.125, 0.125, 0.125], ["Co", "16d", 0.5, 0.5, 0.5], ["O", "32e", 0.2626, 0.2626, 0.2626]], "relaxed_in": "PBE+D3", "starting_structure": "a measured one from the Crystallography Open Database"}, "notes_on_the_results": {"notes": ["Optical vibrations at Γ in cm⁻¹, each with the element that has the largest share of its kinetic energy: 184 (×3, 92% Co), 214 (×3, 87% Co), 226 (×3, 80% Co), 341 (×2, 97% Co), 368 (×3, 94% Co), 428 (×3, 100% O), 450 (100% Co), 457 (×2, 100% O), 492 (×3, 95% O), 495 (×3, 80% O), 517 (×2, 97% O), 531 (×3, 66% O), 576 (×3, 97% O), 601 (×3, 88% O), 632 (100% O), 633 (100% O). In a polar crystal these are the transverse frequencies.", "Each element's frequency in cm⁻¹, if one of its atoms moved in every primitive cell, all in step, with the other atoms held, as a root mean square over sites and directions: Co 315 and O 506. The root mean square of all the frequencies at Γ, with the three acoustic ones as zero, is 434 cm⁻¹."], "on_the_method": {"caveats": ["D3's coefficients change steeply with this crystal's size, which may have given it a false cell, energy, modulus or magnetic order."]}}, "run_times": {"this_calculation": ["Our DFT code, PBE+D3 DFPT Γ-point phonons with their ground state (14 atoms, 7×7×7 k-mesh, spin-polarised): 3.1 min on 16 vCPUs (AMD EPYC)."]}}